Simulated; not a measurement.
{"formula": "CaCu2Al3", "space_group": "P6/mmm", "property": "relaxed structure and formation energy", "method": {"name": "r²SCAN", "program": "dft", "known_error": "On alloys and other crystals with few anions or none in our tests, it missed measured formation enthalpies by 0.05 eV per atom and volumes by 1.5% on average. Its competing phases and elements may have used one too. Put on one zero, their energies agreed within 0.13 meV per atom in nine of ten, but about one magnetic run in fifty ended in another state."}, "notes": ["A learned potential took the relaxation's first steps, and DFT finished it. No distortion of lower symmetry was looked for, except any that an order of spins or orbitals brings, so the crystal may be unstable against one.", "The hull is built from a list of measured and predicted phases of these elements, in the same method. Most of those were relaxed by a learned potential and then loosely by DFT, which in a few left the potential's cell as it was.", "In our tests the cohesive energies of 22 transition metals missed by 0.4 eV per atom on average, and a compound carries its elements' errors in proportion.", "The states at the Fermi level are averaged over about 0.1 eV.", "The formation energy is relative to fcc Ca, fcc Cu and fcc Al.", "Our list of phases has no other structure of this formula, so none was compared."], "structure": {"cell": {"a": 5.384, "c": 4.047}, "sites": [["Ca", "1a", 0, 0, 0], ["Cu", "2c", "1/3", "2/3", 0], ["Al", "3g", 0.5, 0, 0.5]], "relaxed_in": "r²SCAN", "before_relaxation": {"source": "a calculated one from the Alexandria database", "space_group": "P6/mmm", "cell": {"a": 5.407, "c": 4.094}, "sites": [["Ca", "1a", 0, 0, 0], ["Cu", "2c", "1/3", "2/3", 0], ["Al", "3g", 0.5, 0, 0.5]]}}, "values": {"formation_energy_eV_per_atom": -0.358, "energy_above_hull_meV_per_atom": 0, "cohesive_energy_eV_per_atom": 3.8, "band_gap_eV": 0.0, "states_at_fermi_level_per_eV_per_atom": 0.25, "unenhanced_sommerfeld_coefficient_mJ_per_K2_per_mol_of_atoms": 0.59, "density_g_per_cm3": 4.06, "volume_Å3_per_atom": 16.93, "magnetic_order": "none", "dimensions_of_bonding": 3, "is_polar": false, "nearest_neighbours_Å": {"Cu–Al": 2.55, "Ca–Cu": 3.11}, "neighbours": {"Ca": "6 Cu at 3.11 Å and 12 Al at 3.37 Å", "Cu": "6 Al at 2.55 Å, 3 Ca at 3.11 Å and 3 Cu at 3.11 Å", "Al": "4 Cu at 2.55 Å, 4 Al at 2.69 Å and 4 Ca at 3.37 Å [icosahedron]"}, "lowest_mixture_of_other_formulas": [{"formula": "CaCu6Al5", "space_group": "Fddd", "share_of_atoms": 0.5, "formation_energy_eV_per_atom": -0.342, "structure_is_by_analogy": true}, {"formula": "Ca3Cu2Al7", "space_group": "R-3m", "share_of_atoms": 0.5, "formation_energy_eV_per_atom": -0.357, "structure_is_from": "the Materials Project"}], "energy_above_that_mixture_meV_per_atom": -9}, "notes_on_the_results": {"notes": ["The relaxed crystal is itself among the listed phases, one from Alexandria.", "No lower state came from starting with parallel spins."]}, "run_times": {"relaxation_and_ground_state": ["The learned potential PET-MAD, first guess at the structure, which DFT may not use (6 atoms): 10 s on 4 vCPUs (AMD EPYC).", "r²SCAN single point, 5 runs (6 atoms): from 6 s (441 k-points, light settings) to 11 s (972 k-points) on 4 vCPUs (AMD EPYC), summing to 41 s.", "r²SCAN relaxation, 2 runs (6 atoms, 4 steps): 9 s (441 k-points) and 15 s (972 k-points) on 4 vCPUs (AMD EPYC).", "r²SCAN single point with band energies (6 atoms, 640 k-points, bands at 171 k-points): 11 s on 4 vCPUs (AMD EPYC).", "Together these used 5.7 vCPU-minutes."]}}